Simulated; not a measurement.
{"formula": "Mg3Fe2O5", "space_group": "P-1", "property": "refractive index and optical absorption", "method": {"name": "r²SCAN+U by independent particles, moved to HSE06's gap, without excitons, local fields, phonons or spin–orbit coupling", "program": "dft", "known_error": "We have no test on magnets, and in our tests on 54 other crystals with direct gaps over 1.2 eV, it missed the refractive index measured below the gap by 3% on average."}, "notes": ["In a magnet one shift for all transitions is crude, and those within an ion's own shell, which colour many such crystals, are missing.", "The onsets share the error of HSE06's gap. In our tests on 44 magnetic insulators of 3d metals, HSE06 missed the measured gap, mostly an edge of absorption, by 0.7 eV on average, and was usually too wide.", "The remaining notes are on the crystal's structure and ground state.", "The crystal's structure is within 0.1 Å of space group C2/m.", "In our tests on oxides, the gap in r²SCAN with a U missed measured ones by 0.5 eV on average, and was about as often too wide as too narrow.", "r²SCAN+U can choose the wrong magnetic order, or give one to a crystal that really has none.", "With a U, an order of the d orbitals can distort a crystal far more than it really does."], "caution": "The crystal's structure or ground state is in some doubt; see the notes after the results.", "structure": {"cell": {"a": 4.206, "b": 5.21, "c": 5.233, "alpha": 81.6, "beta": 66.64, "gamma": 66.86}, "sites": [["Mg", "1a", 0, 0, 0], ["Mg", "2i", 0.3992, 0.8032, 0.3953], ["Fe", "2i", 0.1959, 0.4025, 0.2044], ["O", "1d", 0.5, 0, 0], ["O", "2i", 0.1038, 0.186, 0.6112], ["O", "2i", 0.3055, 0.6031, 0.7871]], "relaxed_in": "r²SCAN+U (U = 2.5 eV on Fe)", "starting_structure": "a calculated one from the Materials Project"}, "values": {"refractive_index_at_long_wavelengths": 1.91, "electronic_permittivity": 3.64, "refractive_index_at_589_nm": 1.95, "refractive_index_at_589_nm_by_polarisation": {"at 49° from b": 1.92, "at 53° from c": 1.95, "at 23° from a": 1.98}, "birefringence_at_long_wavelengths": 0.051, "birefringence_at_589_nm": 0.058, "abbe_number": 28, "onset_of_direct_absorption_at_1_per_μm_eV": 3.29, "onset_above_band_gap_eV": 0.27, "onset_of_direct_absorption_at_10_per_μm_eV": 5.49, "direct_absorption_at_589_nm_per_μm": 0, "efficiency_of_an_ideal_solar_cell_0.5_μm_thick_by_direct_absorption_percent": 1.8}, "ground_state": {"method": "r²SCAN+U", "program": "dft", "energy_above_hull_meV_per_atom": 16, "magnetic_order": "antiferromagnetic"}, "notes_on_the_results": {"notes": ["Every transition is moved up by 0.39 eV, which makes the least direct gap 3.04 eV, as in HSE06. That is also its band gap, to within 0.02 eV.", "The transition across r²SCAN+U's least direct gap is forbidden or nearly so: its Kane energy 2|p|²/m is under 0.01 eV. The first transition at that point whose mean Kane energy is 1 eV or more lies 2.34 eV higher.", "Some polarisation reaches 1 per μm at 3.28 eV, and at 4.58 eV all of them do, a spread of 1.31 eV. The first polarisation lies at 45° from c and the last at 35° from a, 75° apart. In between, the strongest absorption falls back to 0.34 per μm, at 4.16 eV.", "Up to 10 eV, the mean ε₂, smoothed by 0.1 eV, has 7 peaks, of which the lowest in energy and the most prominent are 0.36 at 3.4 eV, 3.2 at 6.0 eV, 3.2 at 6.9 eV and 3.1 at 8.2 eV.", "Sunlight (AM1.5G) offers 1.8 mA/cm² above the band gap of 3.02 eV, of which a film 500 nm thick on a mirror, with no reflection at its front, absorbs 0.7. With only the radiative loss of a perfect absorber with that gap, a film's efficiency would be 1.8%.", "The remaining notes are on the crystal's structure and ground state.", "The crystal's relaxation began in space group C2/m with 10 atoms in the primitive cell, and didn't keep that symmetry.", "Learned potentials relaxed some other structures of this formula and put them higher, and DFT didn't calculate them, so one may still be lower.", "The lowest calculated mixture of competing phases rests on the fitted energy of Fe, with which that metal's compounds are usually off by 0.1 eV for each of its atoms, and seldom by over 0.3. Alloys and other metal-rich compounds of Fe are left out in r²SCAN+U, and one of them might lower the mixture."]}, "run_times": {"this_property": ["HSE06 single point with band energies, 2 runs (20 atoms, 45 k-points, bands at 9 k-points, spin-polarised): 59 to 60 s each on 16 vCPUs (AMD EPYC).", "PBEsol+U single point, 2 runs (20 atoms, 18 k-points, spin-polarised): 9 to 20 s each on 4 vCPUs.", "PBEsol+U search for the lowest filling of the orbitals (20 atoms, 18 k-points, spin-polarised, light settings): 59 s on 4 vCPUs (AMD EPYC).", "r²SCAN+U single point with independent-particle optics (20 atoms, 320 k-points, 161 bands, k·p interpolation between the k-points, spin-polarised): 87 s on 16 vCPUs (AMD EPYC).", "r²SCAN+U single point with independent-particle optics (20 atoms, 320 k-points, 1 k-point for the optics, 49 empty bands, spin-polarised): 73 s on 16 vCPUs (AMD EPYC).", "Together these used 80 vCPU-minutes."]}}